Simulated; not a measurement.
{"material": "amorphous Al₆₅Hf₁₉La₁₆ oxide", "nominal_atomic_percent": {"Al": 25.05, "Hf": 7.32, "La": 6.17, "O": 61.46}, "how_its_cells_were_made": "The learned potential PET-MAD-S 1.6 cooled 6 melts of about 97 atoms (starting temperature 3200 to 4100 K) at 71 to 91 K/ps, with its pressure corrected to DFT's, to 45% of their starting temperature, and then to 300 K in a few ps. VASP, in r²SCAN+rVV10 without spin, then relaxed each glass's atoms and volume at 0 K. Springs kept the hot anions from pairing. So fast a quench leaves more disorder than a real glass has, and the composition may really crystallise or unmix.", "cell": "Number 4 of 6. One cell's values scatter about the glass's.", "atoms_in_the_cell": {"Al": 24, "Hf": 7, "La": 6, "O": 59}, "structure": {"method": "A learned potential's quench, last relaxed in r²SCAN+rVV10 by our DFT code.", "cubic_cell_side_angstrom": 10.577, "positions_angstrom": {"Al": [[4.18, 5.23, 10.04], [8.32, 7.29, 7.41], [5.97, 9.77, 4.62], [6.65, 4.61, 8.22], [5.34, 1.15, 1.82], [5.21, 7.0, 7.56], [2.88, 2.5, 0.92], [8.14, 2.56, 1.16], [0.44, 1.95, 0.05], [2.13, 6.15, 4.01], [4.09, 7.57, 1.6], [6.47, 1.89, 5.82], [7.02, 9.64, 7.89], [7.01, 9.43, 0.71], [9.76, 7.97, 2.04], [9.68, 2.62, 4.94], [10.05, 6.1, 4.53], [1.68, 3.99, 8.97], [1.54, 6.89, 0.02], [8.9, 2.52, 8.38], [6.62, 7.17, 10.09], [2.13, 9.08, 2.76], [0.19, 3.93, 2.43], [4.09, 9.72, 7.24]], "Hf": [[1.4, 1.39, 7.58], [6.98, 6.9, 2.74], [0.16, 0.66, 2.79], [3.63, 0.99, 4.36], [2.53, 10.34, 10.26], [9.26, 0.13, 6.33], [7.71, 4.74, 5.61]], "La": [[1.51, 7.06, 7.51], [9.27, 5.23, 10.14], [4.93, 4.14, 2.92], [9.82, 9.19, 9.58], [3.74, 3.81, 6.49], [5.75, 1.85, 9.44]], "O": [[1.01, 5.53, 9.56], [5.75, 8.24, 0.99], [6.0, 2.8, 7.27], [6.99, 0.17, 5.75], [5.28, 0.13, 3.27], [0.75, 5.44, 3.14], [10.42, 3.0, 9.26], [3.29, 5.01, 4.59], [2.91, 0.0, 8.26], [3.17, 6.51, 0.48], [3.68, 2.07, 2.58], [6.9, 5.24, 3.9], [3.19, 5.01, 8.54], [0.32, 2.57, 3.59], [9.61, 4.41, 4.89], [1.63, 8.45, 9.66], [2.01, 10.57, 3.67], [5.63, 4.24, 9.53], [0.39, 9.16, 2.49], [0.98, 6.77, 5.27], [6.62, 8.37, 3.95], [3.11, 9.13, 1.28], [7.59, 6.42, 0.79], [2.3, 2.39, 9.61], [7.95, 2.81, 9.97], [8.55, 9.02, 1.38], [8.22, 0.81, 8.12], [9.11, 6.98, 3.3], [5.08, 6.33, 2.37], [1.18, 3.33, 1.1], [8.66, 9.07, 7.31], [5.85, 5.44, 6.81], [1.56, 3.47, 7.3], [6.6, 0.48, 0.7], [3.75, 7.96, 7.23], [2.71, 1.57, 6.04], [8.73, 6.46, 5.91], [7.87, 2.71, 5.15], [4.41, 10.0, 5.52], [9.9, 7.2, 8.36], [9.15, 3.96, 1.68], [7.51, 6.22, 8.73], [1.58, 0.9, 1.15], [3.85, 3.97, 0.73], [0.49, 10.22, 6.9], [2.83, 7.55, 3.17], [6.54, 8.05, 7.14], [4.09, 1.03, 0.39], [5.07, 2.42, 4.88], [9.6, 1.39, 1.21], [7.31, 8.85, 9.59], [8.25, 4.04, 7.64], [6.5, 2.58, 1.9], [5.08, 6.76, 9.33], [9.99, 2.04, 6.69], [5.47, 10.38, 8.12], [0.62, 0.48, 9.5], [9.53, 0.67, 4.4], [10.53, 7.14, 0.73]]}}, "density": {"method": "The volume that VASP's r²SCAN+rVV10 gave after the learned potential's quench.", "known_error": "It was 4% from the measured density (root mean square) in 45 oxide glasses and dense films.", "g_per_cm3": 5.16}, "thermal_conductivity": {"method": "Calculated by the harmonic theory of Allen and Feldman, in r²SCAN+rVV10 without spin, by our plane-wave PAW DFT code. That relaxed the cell's atoms again at its volume, to 0.003 eV/Å, and found its force constants by perturbation theory, at 500 eV and Γ. They were interpolated to 4×4×4 wavevectors, with the long-ranged forces of the Born charges. A mode's diffusivity sums its couplings to the others by the heat flux, and we gave that sum's delta function a Gaussian's standard deviation of 1.4 meV, which is four spacings of the lower half of the modes. The modes have Bose–Einstein statistics, and the structure is frozen at every temperature. Anharmonicity, the long free paths of sound waves, any electrons' heat and a film's interfaces are left out.", "known_error": "It usually reads low, and it failed its check on films. For about 55 bulk oxide glasses at room temperature, it gave a median 0.8 of the measured value, and 0.65 to 1.1 for eight in ten. About a quarter of those were measured as diffusivities, which we multiplied by our own heat capacities. For 19 oxide and nitride films the median was 0.8 too, but that range was 0.5 to 1.6, and it predicted the changes between one laboratory's films no better than assuming none. In–Zn and In–Ga–Zn oxides read 0.45 to 0.75, and no oxide of Hf or Zr could be checked. Other temperatures are nearly unchecked, and the cold values can be much lower still, as Si₃N₄'s was at 100 K.", "at_300_k_w_per_m_k": 0.874, "along_x_y_and_z_at_300_k_w_per_m_k": [0.944, 0.864, 0.816], "by_temperature_w_per_m_k": {"100 K": 0.368, "150 K": 0.547, "200 K": 0.689, "250 K": 0.795, "300 K": 0.874, "400 K": 0.976, "500 K": 1.04, "600 K": 1.07}}, "dielectric_response": {"method": "Perturbation theory in r²SCAN+rVV10 by our DFT code, on a shifted 2×2×2 mesh, with the ions' part from the harmonic modes at Γ. One soft mode can dominate that part in a cell.", "known_error": "These weren't themselves checked against measurements. In 356 oxide cells both constants were a median 2% above those of a method in VASP, whose static constant erred by about 25% against measured oxides. That one was 1.6 to 1.8 times too high for five of nine films with much La or Zr, and only 0.4 to 0.6 of the four highest measured constants, those of Nb₂O₅, SrTa₂O₆, LaLuO₃ and a bismuth borate.", "electronic_dielectric_constant": 3.35, "static_dielectric_constant": 12.7, "mean_born_charges_e": {"Al": 2.81, "Hf": 4.68, "La": 3.95, "O": -2.1}}, "run_times": ["r²SCAN+rVV10 relaxation, perturbation theory with a field and Allen–Feldman sums in our DFT code (96 atoms): 486 s on 16 vCPUs (AMD EPYC)."]}